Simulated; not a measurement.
{"formula": "Sc4GeTe2Se", "space_group": "P2/m", "property": "electric field gradients and quadrupole couplings", "method": {"name": "r²SCAN", "program": "dft", "known_error": "In our tests on 74 crystals, 83 quadrupole couplings of various elements lay typically 10% from the measured ones, and within 25% four times in five, though small ones can be far off."}, "notes": ["The gradients are for atoms at rest. Vzz is the tensor's principal value of largest size. A coupling is the size of eQVzz/h, for the isotope's tabulated quadrupole moment Q (Stone, IAEA, INDC(NDS)-0833, 2021). A site's number counts its element's sites in the structure's order.", "Spin–orbit coupling is left out, which can move the gradients at and beside Te. In our tests it moved some heavy elements' by next to nothing, and Bi's in Bi₂Se₃ by over half."], "caution": "Some of these results are doubtful; see the notes after them.", "structure": {"cell": {"a": 6.93, "b": 3.997, "c": 7.057, "beta": 109.07}, "sites": [["Sc", "2m", 0.2521, 0, 0.7837], ["Sc", "2n", 0.2303, 0.5, 0.2165], ["Ge", "1a", 0, 0, 0], ["Te", "1f", 0, 0.5, 0.5], ["Te", "1g", 0.5, 0, 0.5], ["Se", "1e", 0.5, 0.5, 0]], "relaxed_in": "r²SCAN", "starting_structure": "a calculated one from the Alexandria database"}, "values": {"sites": {"Sc1": {"Vzz_1e21_V_per_m2": -1.75, "asymmetry": 0.02, "Vzz_axis": "towards a neighbouring Ge", "isotope": "45Sc", "quadrupole_coupling_size_MHz": 9.29, "highest_NQR_line_MHz": 1.99}, "Sc2": {"Vzz_1e21_V_per_m2": 1.75, "asymmetry": 0.17, "Vzz_axis": "along its bonds to Se and Te", "isotope": "45Sc", "quadrupole_coupling_size_MHz": 9.32, "highest_NQR_line_MHz": 1.99}, "Ge": {"Vzz_1e21_V_per_m2": 0.81, "asymmetry": 0.44, "isotope": "73Ge", "quadrupole_coupling_size_MHz": 3.86, "highest_NQR_line_MHz": 0.633}, "Te1": {"Vzz_1e21_V_per_m2": 4.08, "asymmetry": 0.51}, "Te2": {"Vzz_1e21_V_per_m2": 4.47, "asymmetry": 0.28}, "Se": {"Vzz_1e21_V_per_m2": 1.19, "asymmetry": 0.91}}}, "ground_state": {"method": "r²SCAN", "program": "dft", "energy_above_hull_meV_per_atom": 6, "magnetic_order": "none"}, "notes_on_the_results": {"notes": ["At Ge, Te1, Te2 and Se, a coarser mesh of k-points may change the gradient by up to a quarter, or by 0.04 × 10²¹ V/m² where it is small.", "Where the asymmetry is near 1, Vzz's sign and axis say little."]}, "run_times": {"this_property": ["r²SCAN single point with electric field gradients, 2 runs (8 atoms): 23 s (1,008 k-points) and 36 s (2,112 k-points) on 16 vCPUs (AMD EPYC)."]}}